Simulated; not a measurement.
{"formula": "MgHg2Te3", "space_group": "Cmc2_1", "property": "surface energy and band edges", "of": {"face": "(1 1 0)", "termination": "MgHgTe2, with Hg2Te2 at 2.30 Å beneath it as cut"}, "method": {"name": "r²SCAN+rVV10 on a slab, with HSE06 for the band edges that are marked so", "program": "dft", "known_error": "In our tests on ten faces, ionisation energies were on average 0.4 eV off in HSE06 and 0.8 in r²SCAN, and up to 1.1 and 1.7 too low (MgO), and seven faces' affinities 0.3 and 0.4 eV off on average, and up to 0.9 and 1.2; the surface energy is untested."}, "notes": ["The cut breaks 3.3 Hg–Te (2.82 Å) and 3.3 Mg–Te (2.78 Å) bonds per nm², for the two new faces together.", "The slab is bare and stoichiometric. A learned potential (PET-OMat) chose its cut and starting positions, from which r²SCAN+rVV10 relaxed it, with its middle held. A reconstruction may have been missed.", "The remaining notes are on the crystal's structure and ground state.", "Without spin–orbit coupling, a narrow gap in r²SCAN+rVV10 of a compound of Sb, Te, Hg or Tl can be too wide as well as too narrow.", "With spin–orbit coupling a gap in r²SCAN+rVV10 is usually too narrow, so it needn't be nearer the real one than the gap without."], "structure": {"cell": {"a": 13.738, "b": 7.936, "c": 7.547}, "sites": [["Mg", "4a", 0, 0.1654, 0], ["Hg", "8b", 0.167, 0.3314, 0.4991], ["Te", "4a", 0, 0.1616, 0.3684], ["Te", "8b", 0.1642, 0.3326, 0.8743]], "relaxed_in": "r²SCAN+rVV10", "starting_structure": "a calculated one from the Open Quantum Materials Database", "slab": {"atoms": 36, "thickness_A": 20.6, "surface_cell": {"a": 7.55, "b": 7.93, "gamma": 90.0}}}, "values": {"surface_energy_J_per_m2": 0.32, "ionisation_energy_eV": 5.29, "electron_affinity_eV": 4.54, "ionisation_energy_hse06_eV": 5.51, "electron_affinity_hse06_eV": 4.39, "gap_at_face_eV": 0.75, "tensile_surface_stress_averaged_over_directions_N_per_m": 0.3, "outer_atoms_move_out_from_slab_middle_A": {"Te": 0.22, "Mg": -0.64, "Hg": -0.59}}, "ground_state": {"method": "r²SCAN+rVV10", "program": "dft", "energy_above_hull_meV_per_atom": 18, "magnetic_order": "none"}, "notes_on_the_results": {"notes": ["The values leave out spin–orbit coupling, which takes the crystal's gap from 0.75 to 0.50 eV, and can move both band edges.", "Another cut of this face gives 0.27 J/m², as the mean of its two sides."]}, "run_times": {"this_property": ["The learned potential PET-OMat, first guess at the structure, which DFT may not use (12 atoms): 10 s on 4 vCPUs (AMD EPYC).", "The learned potential PET-OMat, screening and relaxations of candidate slabs, 3 runs (at most 128 atoms): from 49 s (1 face) to 4.8 min (12 faces) on 16 vCPUs (AMD EPYC), summing to 6.5 min.", "r²SCAN+rVV10 relaxation in a fixed cell, 8 runs (cell with vacuum): from 26 s (24 atoms, 9 k-points, 6 steps) to 74 s (60 atoms, 6 k-points, 5 steps) on 16 vCPUs (AMD EPYC), summing to 5.7 min.", "r²SCAN+rVV10 single point, 12 runs (cell with vacuum): from 17 s (24 atoms, 9 k-points) to 65 s (60 atoms, 12 k-points) on 16 vCPUs (AMD EPYC), summing to 6.7 min.", "r²SCAN+rVV10 single point, 4 runs: from 33 s (12 atoms, 108 k-points) to 39 s (12 atoms, 80 k-points) on 4 vCPUs (AMD EPYC), summing to 2.4 min.", "r²SCAN+rVV10 single point with band energies, 4 runs (cell with vacuum): from 62 s (36 atoms, 16 k-points, bands at 16 k-points) to 2.5 min (60 atoms, 12 k-points, bands at 14 k-points) on 16 vCPUs, summing to 6.1 min.", "r²SCAN+rVV10 single point with band energies, 2 runs (12 atoms, bands at 1 k-point): 17 s (36 k-points) and 23 s (60 k-points) on 4 vCPUs (AMD EPYC).", "HSE06 single point, 5 runs: from 23 s (12 atoms, 36 k-points) to 4.4 min (36 atoms, 6 k-points, cell with vacuum) on 16 vCPUs (AMD EPYC), summing to 9.8 min.", "Together these used 9.5 vCPU-hours.", "These runs were for 4 cuts of its faces together."]}}